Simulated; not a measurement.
{"formula": "Ti4CoGe", "space_group": "P4/mcc", "property": "plasma frequency and Fermi velocity", "method": {"name": "r²SCAN", "program": "The DFT code and BoltzTraP2 26.3.1", "known_error": "In our tests on 28 metals, its plasma frequencies missed the measured ones by 13% in the median and were mostly too high, most of all in the magnets Fe and FeSn, at 1.7 and 2.6 times the measured."}, "notes": ["BoltzTraP2 interpolated the bands from 468 irreducible k-points. The sums over the Fermi surface are at 300 K, without spin–orbit coupling. The plasma frequency is Drude's, unscreened. All electrons are taken to have one mean free path λ, which isn't calculated. Correlations that make electrons heavier are left out.", "These are the figures of the magnetic order that is given, and can change much with that order.", "The remaining notes are on the crystal's structure and ground state.", "r²SCAN puts the magnetic metals Cr, Fe and Co too low in energy beside many of their compounds, so one that has been made can seem unstable, most of all where that element is among its competing phases."], "caution": "The crystal's structure or ground state is in some doubt; see the notes after the results.", "structure": {"cell": {"a": 6.053, "c": 5.114}, "sites": [["Ti", "8m", 0.1496, 0.326, 0], ["Co", "2a", 0, 0, 0.25], ["Ge", "2c", 0.5, 0.5, 0.25]], "relaxed_in": "r²SCAN", "starting_structure": "a calculated one from the Alexandria database"}, "values": {"plasma_frequency_eV": 2.1, "rms_fermi_velocity_1e5_m_per_s": 1.41, "resistivity_times_mean_free_path_1e-16_ohm_m2": 17.7, "lowest_plasma_frequency_eV": 1.93, "highest_plasma_frequency_eV": 2.18, "resistivity_times_mean_free_path_along_best_axis_1e-16_ohm_m2": 16.0, "resistivity_times_mean_free_path_along_worst_axis_1e-16_ohm_m2": 22.7}, "ground_state": {"method": "r²SCAN", "program": "dft", "energy_above_hull_meV_per_atom": 105, "magnetic_order": "antiferromagnetic"}, "notes_on_the_results": {"notes": ["The plasma frequency is 2.18 eV in the ab plane and 1.93 along c, with a root mean square of 2.10. On their own k-mesh, these sums have 1.32 states per eV and atom at the Fermi level.", "The resistivity times λ is 16.0 × 10⁻¹⁶ Ω m² in the ab plane and 22.7 along c, with a harmonic mean of 17.7.", "The remaining notes are on the crystal's structure and ground state.", "Only some starts reach its moments, and DFT often gives such a metal moments that the real one lacks, so this one's may not be real."]}, "run_times": {"this_property": ["r²SCAN single point with band energies, 5 runs (12 atoms, 448 k-points, spin-polarised): from 42 s (bands at 76 k-points) to 71 s (bands at 320 k-points) on 16 vCPUs (Intel Xeon), summing to 4.9 min.", "BoltzTraP2, band interpolation and Boltzmann transport, 3 runs (12 atoms, 18 bands): from 7 s (76 irreducible k-points) to 9 s (468 irreducible k-points) on 4 vCPUs (AMD EPYC), summing to 24 s.", "Together these used 79 vCPU-minutes."]}}